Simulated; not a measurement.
{"formula": "K3Hg2IrO6", "space_group": "C2/m", "property": "relaxed structure and formation energy", "method": {"name": "r²SCAN", "program": "dft", "known_error": "On oxides and halides in our tests, it missed measured formation enthalpies by 0.07 eV per atom and volumes by 1% on average. Its competing phases and elements may have used any of our builds. Put on one zero, their energies agreed within 0.13 meV per atom in nine of ten, but about one magnetic run in fifty ended in another state."}, "notes": ["A learned potential took the relaxation's first steps, and DFT finished it. No distortion of lower symmetry was looked for, except any that an order of spins or orbitals brings, so the crystal may be unstable against one.", "The values with spin–orbit coupling rest on a further run, with no atom moved and the spins started along c. All the others leave it out.", "The hull is built from a list of measured and predicted phases of these elements, in the same method. Most of those were relaxed by a learned potential and then loosely by DFT, which in a few left the potential's cell as it was.", "In our tests the cohesive energies of 22 transition metals missed by 0.4 eV per atom on average, and a compound carries its elements' errors in proportion.", "A label such as K1 counts that element's sites, in the structure's order.", "The formation energy is relative to bcc K, solid Hg, fcc Ir and O₂ molecules.", "Our list of phases has no other structure of this formula, so none was compared.", "Its two gaps alone don't show whether spin–orbit coupling has inverted the bands.", "Without a U, r²SCAN can turn an insulating oxide or halide with moments into a metal.", "The magnetic orders were compared without spin–orbit coupling, which is strong on Ir, and can change which is lowest.", "r²SCAN can give a metal moments that are too large, or that the real one lacks, and can choose the wrong order."], "caution": "Some of these results are doubtful; see the notes after them.", "values": {"formation_energy_eV_per_atom": -1.038, "energy_above_hull_meV_per_atom": 39, "cohesive_energy_eV_per_atom": 3.34, "band_gap_eV": 0.0, "states_at_fermi_level_per_eV_per_atom": 0.05, "unenhanced_sommerfeld_coefficient_mJ_per_K2_per_mol_of_atoms": 0.12, "density_g_per_cm3": 7.39, "volume_Å3_per_atom": 15.11, "magnetic_order": "antiferromagnetic", "kind_of_order_is_decided_in_this_method": false, "net_moment_μB_per_formula_unit": 0.0, "formation_energy_with_spin_orbit_eV_per_atom": -1.042, "band_gap_with_spin_orbit_eV": 0.08, "dimensions_of_bonding": 3, "is_polar": false, "nearest_neighbours_Å": {"Ir–O": 1.96, "Hg–O": 2.37, "K–O": 2.62}, "neighbours": {"K1": "6 O (4 at 2.62 and 2 at 2.91 Å)", "K2": "6 O (2 at 2.62, 2 at 2.63 and 2 at 2.94 Å)", "Hg": "6 O (2 at 2.37, 2 at 2.49 and 2 at 2.51 Å)", "Ir": "6 O (2 at 1.96 and 4 at 1.97 Å) [IrO₆ octahedron]", "O1": "1 Ir at 1.96 Å, 2 Hg at 2.49 Å and 3 K (2 at 2.62 and 1 at 2.91 Å)", "O2": "1 Ir at 1.97 Å, 2 Hg at 2.37 and 2.51 Å and 3 K (1 at 2.62, 1 at 2.63 and 1 at 2.94 Å)"}, "shortest_distances_of_other_pairs_Å": {"K–K": 3.35, "Hg–Hg": 3.4, "Hg–Ir": 3.43, "K–Hg": 3.48, "K–Ir": 3.56}, "lowest_mixture_of_other_formulas": [{"formula": "K2HgO2", "space_group": "I4/mmm", "share_of_atoms": 0.417, "formation_energy_eV_per_atom": -1.197, "structure_is_from": "the Materials Project"}, {"formula": "KIrO3", "space_group": "Pn-3", "share_of_atoms": 0.417, "formation_energy_eV_per_atom": -1.227, "structure_is_from": "the Materials Project"}, {"formula": "HgO", "space_group": "Pnma", "share_of_atoms": 0.167, "formation_energy_eV_per_atom": -0.403, "structure_is_from": "the Materials Project"}], "energy_above_that_mixture_meV_per_atom": 39}, "structure": {"cell": {"a": 5.968, "b": 10.454, "c": 6.103, "beta": 107.73}, "sites": [["K", "2a", 0, 0, 0], ["K", "4g", 0, 0.3231, 0], ["Hg", "4h", 0, 0.1627, 0.5], ["Ir", "2d", 0, 0.5, 0.5], ["O", "4i", 0.2977, 0, 0.7002], ["O", "8j", 0.2037, 0.3643, 0.6805]], "relaxed_in": "r²SCAN", "before_relaxation": {"source": "a guess, made by putting other elements into a structure that a learned potential had relaxed, and scaling its cell", "space_group": "C2/m", "cell": {"a": 6.049, "b": 10.44, "c": 6.43, "beta": 108.63}, "sites": [["K", "2a", 0, 0, 0], ["K", "4g", 0, 0.3286, 0], ["Hg", "4h", 0, 0.1664, 0.5], ["Ir", "2d", 0, 0.5, 0.5], ["O", "4i", 0.2778, 0, 0.6842], ["O", "8j", 0.2047, 0.3567, 0.6843]]}}, "notes_on_the_results": {"notes": ["The states at the Fermi level are averaged over about 0.1 eV. Its bands overlap so little that this average may be what gives it most of them, so they and the Sommerfeld coefficient are only rough.", "Through its 6 O, Hg shares edges with 3 Hg and 3 Ir. Through its 6 O, Ir shares edges with 6 Hg. That count leaves out K.", "The magnetic order is undecided, since the lowest states are too close to rank with confidence.", "It has no gap, as the valence and conduction bands overlap, by at least 0.09 eV.", "By the formula's charges, its Ir has four 5d electrons, and in an octahedron spin–orbit coupling usually leaves such an ion with no moment (J = 0). So the real crystal may well have no moments on Ir, and no order of them. In our tests K₂OsBr₆ and Ba₂YIrO₆ kept their moments even with the coupling, though both are really non-magnetic (Warzanowski et al., doi:10.1103/PhysRevB.108.125120, 2023; and Hammerath et al., arXiv:1707.06027, 2017)."]}, "run_times": {"relaxation_and_ground_state": ["The learned potential PET-MAD, first guess at the structure, which DFT may not use (12 atoms): 12 s on 4 vCPUs (Intel Xeon).", "r²SCAN single point, 6 runs (12 atoms): from 16 s (5×5×5 k-mesh, light settings) to 27 s (128 k-points, spin-polarised, light settings) on 4 vCPUs (Intel Xeon), summing to 2.3 min.", "r²SCAN single point, 11 runs (spin-polarised): from 8 s (24 atoms, 54 k-points, light settings) to 1.8 min (48 atoms, 160 k-points) on 16 vCPUs (Intel Xeon), summing to 6.5 min.", "r²SCAN relaxation, 2 runs (spin-polarised): 39 s (12 atoms, 216 k-points, 10 steps) and 71 s (48 atoms, 36 k-points, 7 steps) on 16 vCPUs (Intel Xeon).", "r²SCAN single point with band energies, 3 runs (24 atoms, 320 k-points, spin-polarised): from 57 s (bands at 15 k-points) to 2.1 min (bands at 59 k-points) on 16 vCPUs (Intel Xeon), summing to 5.1 min.", "r²SCAN single point with density of states (24 atoms, 54 k-points, 432-point k-mesh for the density of states, spin-polarised): 1.8 min on 16 vCPUs (Intel Xeon).", "r²SCAN+SOC single point with density of states (24 atoms, 54 k-points, 432-point k-mesh for the density of states): 13 min on 16 vCPUs (Intel Xeon).", "r²SCAN+SOC single point with band energies, 2 runs (24 atoms, 54 k-points): 41 s (bands at 13 k-points) and 5.1 min (with a search for the band edges over many further k-points) on 16 vCPUs (Intel Xeon).", "Together these used 9.2 vCPU-hours."]}}